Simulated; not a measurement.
{"formula": "Ba8P4OF2", "space_group": "I4/mmm", "property": "spin–orbit splittings at the band edges", "method": {"name": "r²SCAN with spin–orbit coupling", "program": "dft", "known_error": "In our tests on 11 semiconductors with no atom heavier than tellurium, r²SCAN's split-off energies were typically 5% under the measured ones (in Carrier and Wei, arXiv:cond-mat/0403409), while its gaps are usually too narrow, and its spin splittings have had only one test against measurement (Sakano et al., arXiv:1205.3005)."}, "notes": ["The bands, and so the gap, were made self-consistent with spin–orbit coupling, with no atom moved.", "The crystal has an inversion, which with time reversal keeps every level twofold, so no band's spins are split.", "Coordinates of k are in the reciprocal axes of the conventional cell."], "caution": "The crystal's structure or ground state is in some doubt; see the notes after the results.", "structure": {"cell": {"a": 5.038, "c": 35.313}, "sites": [["Ba", "4c", 0, 0.5, 0], ["Ba", "4d", 0, 0.5, 0.25], ["Ba", "4e", 0, 0, 0.0861], ["Ba", "4e", 0, 0, 0.3457], ["P", "4e", 0, 0, 0.1788], ["P", "4e", 0, 0, 0.4352], ["O", "2a", 0, 0, 0], ["F", "4e", 0, 0, 0.2733]], "relaxed_in": "r²SCAN+rVV10", "starting_structure": "a calculated one from the Open Quantum Materials Database"}, "values": {"r²SCAN_gap_without_the_coupling_eV": 0.79, "r²SCAN_gap_with_the_coupling_eV": 0.77, "valence_top_at": "zone-boundary point k = (0, 0, 1)", "conduction_bottom_at": "zone-boundary point k = (0, 0, 1)", "valence_spin_splitting_meV": 0, "valence_spin_splitting_coefficient_α_eV_Å": 0, "conduction_spin_splitting_meV": 0, "conduction_spin_splitting_coefficient_α_eV_Å": 0}, "ground_state": {"method": "r²SCAN+rVV10", "program": "dft", "energy_above_hull_meV_per_atom": 53, "magnetic_order": "none"}, "notes_on_the_results": {"notes": ["Without the coupling, neither edge is a threefold level that lies clear of the other bands, so no split-off energy is given.", "The remaining notes are on the crystal's structure and ground state.", "At its size, the gap in r²SCAN+rVV10 is typically 20 to 40% too narrow, by our tests, and can be under half the real one."]}, "run_times": {"this_property": ["r²SCAN single point, 2 runs (15 atoms): 9 s (25 k-points) and 15 s (128 k-points) on 4 vCPUs (AMD EPYC).", "r²SCAN single point with band energies (15 atoms, 49 k-points, bands at 44 k-points): 16 s on 16 vCPUs (Intel Xeon).", "r²SCAN single point with band energies (15 atoms, 49 k-points, bands at 6 k-points): 13 s on 4 vCPUs (AMD EPYC).", "r²SCAN+SOC single point with band energies (15 atoms, 49 k-points, with a search for the band edges over many further k-points): 14 s on 16 vCPUs (AMD EPYC).", "Together these used 10 vCPU-minutes."]}}